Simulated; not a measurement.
{"formula": "La5Sn3I", "space_group": "P6_3/mcm", "property": "Mössbauer parameters", "of": {"nucleus": "119Sn"}, "method": {"name": "r²SCAN", "program": "dft", "known_error": "In our tests its isomer shifts missed 27 measured ones by 0.12 mm/s on average, and its splittings were typically a quarter off, and too large for tin(II)."}, "notes": ["The parameters are for atoms at rest. Velocities are for the γ ray of 23.87 keV. The splitting has the sign of eQVzz, for the excited level's tabulated quadrupole moment Q of −132 mb (Stone, IAEA, INDC(NDS)-0833, 2021).", "The hyperfine field rests on the calculated magnetic order, leaves out its orbital and dipolar parts, and isn't given as a value. At Sb in Pd₂MnSb it was 15% too large (Phys. Rev. C 13, OSTI 7362589).", "The isomer shift is against CaSnO₃ or SnO₂, from the density at the nucleus by a straight line that is fitted to the measured shifts of 27 sites. How well it ranks similar crystals hasn't been tested.", "Spin–orbit coupling is left out, which can move the gradients at and beside Sn and I. In our tests it moved some heavy elements' by next to nothing, and Bi's in Bi₂Se₃ by over half.", "The gradients are those of the magnetic state, whose order, uneven filling of the orbitals or slight distortion can give a site a gradient or an asymmetry that the structure's symmetry forbids.", "The remaining notes are on the crystal's structure and ground state.", "r²SCAN can give a metal moments that are too large, or that the real one lacks, and can choose the wrong order."], "caution": "The crystal's structure or ground state is in some doubt; see the notes after the results.", "structure": {"cell": {"a": 9.794, "c": 7.164}, "sites": [["La", "4d", "1/3", "2/3", 0], ["La", "6g", 0.278, 0, 0.25], ["Sn", "6g", 0.6151, 0, 0.25], ["I", "2b", 0, 0, 0]], "relaxed_in": "r²SCAN", "starting_structure": "a measured one from the Crystallography Open Database"}, "values": {"sites": {"Sn": {"isomer_shift_mm_per_s": 1.88, "quadrupole_splitting_mm_per_s": -0.68, "Vzz_1e21_V_per_m2": 8.22, "asymmetry": 0.11, "Vzz_axis": "along c", "contact_hyperfine_field_T": null}}}, "ground_state": {"method": "r²SCAN", "program": "dft", "energy_above_hull_meV_per_atom": 0, "magnetic_order": "ferromagnetic"}, "notes_on_the_results": {"notes": ["At Sn the calculation gives a contact hyperfine field of −7.7 T, counted as positive along the crystal's net spin moment.", "By Löwdin's projections, Sn's valence shell holds 1.42 s and 3.18 p electrons, of which the p orbital along the axis of Vzz holds 1.03 electrons, and the two across it 1.07 each on average. These counts move charge from anions to cations, so they compare only between sites with like neighbours, and to about 0.03 electron. In our tests an imbalance of under 0.2 electron followed the gradient poorly. In a few test crystals an s electron was worth about +3.6 mm/s of shift, and a p electron −0.4.", "The remaining notes are on the crystal's structure and ground state.", "Its volume ends 5% larger than in the measured structure from which it began, which is beyond the usual error."]}, "run_times": {"this_property": ["r²SCAN single point with electric field gradients, 2 runs (18 atoms, spin-polarised): 90 s (175 k-points) and 96 s (441 k-points) on 16 vCPUs.", "r²SCAN single point (18 atoms, 175 k-points, spin-polarised): 85 s on 16 vCPUs (AMD EPYC).", "Together these used 72 vCPU-minutes."]}}